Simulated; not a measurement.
{"material": "amorphous Nd₀.₇Al₀.₃O₁.₀₉N₀.₂₇ on InGaSb₂", "family": "amorphous insulators on silicon, germanium and other cubic channels", "design": {"channel": "InGaSb2", "host": "Nd", "guest": "Al", "share": 0.3, "nitrogen": 0.2}, "what": "one cell of amorphous Nd₀.₇Al₀.₃O₁.₀₉N₀.₂₇", "formula": "Al13Nd31N12O48", "method": "Quenched from the melt with the learned potential PET-MAD, which also gave the vibrations, and relaxed with its cell in r²SCAN (our DFT code). The gap with vibrations is from one snapshot, so its difference from the gap at rest is noisy. A gap is at Γ. It passes over one filled level for every 20 anions, and up to as many empty ones that are spread over fewer than ten atoms. The optical permittivity is from r²SCAN in VASP.", "check_against_measurements": {"summary": "This method failed its check, against internal photoemission from one group on 12 channels and photoemission from seven groups on silicon. Between channels, a change in the insulator's conduction edge over the channel's valence edge was 0.68 eV off (root mean square), where 0.5 was allowed and predicting no change gives 0.70. A change of insulator was 0.69 eV off for electrons, against 0.64, and 0.87 for holes, against 0.92. Without silica, both were about twice as far off as predicting no change. Against internal photoemission, the conduction edges of insulators other than silica lay 0.5 eV too low on silicon, on average, and 0.5 eV too high on germanium. Barriers for holes were 0.7 eV too high on average, and Al₂O₃'s and HfO₂'s on silicon 0.9 to 2.3 eV too high. Nine of the alloy channels weren't compared, SiGe among them. The channel's gap, which the barrier for electrons subtracts, is unchecked, as are the density, the permittivity and the bonds.", "properties": {}}, "known_limit": "Where our DFT code holds a lanthanide's 4f shell in the core, it uses pslibrary's PAW files with an added f projector. That projector was set by agreement with VASP, so a repeat in VASP isn't wholly independent.", "caveats": ["The learned potential treated Nd as La. DFT has Nd with its 4f shell in the core, so the edges leave out any 4f levels.", "By our own rule, a cell is partly crystallised if its cations' strongest Bragg peak is over half a perfect crystal's. Glassy ones have 0.15 to 0.4 of it, and some lie between.", "The hybrid's gaps of these glasses can miss those of real films by about 2 eV either way. Silica's is 9.9 eV against a measured 8.9 (Afanas'ev and Stesmans, 2000)."], "quench_ps": 13.8, "partly_crystallised": false, "density_g_cm3": 5.924, "optical_permittivity_zz": 4.382, "gap_ev": {"r2scan": 2.7, "hse06": 3.386, "dielectric_dependent_pbe0": 3.952, "dielectric_dependent_pbe0_with_vibrations": 3.768}, "cations": {"Al": {"anions_around": 4.0, "median_bond_angstrom": 1.797}, "Nd": {"anions_around": 6.258, "median_bond_angstrom": 2.44}}, "largest_force_left_ev_angstrom": 0.035, "structure_from_learned_potential": {"lattice_angstrom": [[11.923, 0.0, 0.0], [0.0, 11.923, 0.0], [0.0, 0.0, 11.923]], "sites_fractional": [["O", 0.7835, 0.9593, 0.3495], ["Al", 0.5062, 0.3345, 0.8911], ["Nd", 0.3708, 0.1489, 0.7293], ["Al", 0.8764, 0.0174, 0.5982], ["O", 0.2157, 0.733, 0.9435], ["O", 0.0028, 0.2585, 0.397], ["Nd", 0.9798, 0.9707, 0.2997], ["Al", 0.2723, 0.0204, 0.1928], ["Al", 0.7071, 0.1288, 0.9115], ["Nd", 0.2548, 0.2624, 0.054], ["O", 0.0962, 0.4707, 0.8412], ["N", 0.8281, 0.19, 0.9833], ["Nd", 0.6089, 0.7458, 0.9247], ["Nd", 0.0077, 0.4129, 0.0288], ["O", 0.3626, 0.1352, 0.1611], ["O", 0.9423, 0.7614, 0.8886], ["O", 0.453, 0.9849, 0.841], ["O", 0.1637, 0.776, 0.2259], ["Nd", 0.5016, 0.5005, 0.1168], ["O", 0.8333, 0.4818, 0.0009], ["Nd", 0.0474, 0.7815, 0.0568], ["Al", 0.7678, 0.5349, 0.6871], ["O", 0.7714, 0.9173, 0.636], ["O", 0.18, 0.368, 0.1901], ["N", 0.2992, 0.8063, 0.4474], ["Nd", 0.387, 0.0123, 0.4614], ["O", 0.7123, 0.7091, 0.0729], ["Nd", 0.4942, 0.0307, 0.0209], ["O", 0.3603, 0.9059, 0.2367], ["Nd", 0.7037, 0.8709, 0.1877], ["N", 0.0818, 0.1956, 0.962], ["O", 0.7959, 0.4068, 0.7708], ["Nd", 0.7188, 0.4452, 0.4], ["N", 0.3764, 0.3785, 0.9644], ["Nd", 0.1866, 0.5484, 0.2669], ["N", 0.9624, 0.1319, 0.1974], ["O", 0.5178, 0.3194, 0.1832], ["Nd", 0.3176, 0.8457, 0.7997], ["O", 0.158, 0.7813, 0.6819], ["Nd", 0.8081, 0.7748, 0.4682], ["N", 0.8813, 0.6044, 0.3853], ["Nd", 0.9352, 0.2176, 0.7992], ["Nd", 0.6787, 0.1117, 0.4022], ["O", 0.9977, 0.9869, 0.9874], ["Nd", 0.4792, 0.7261, 0.3828], ["O", 0.439, 0.5868, 0.5139], ["Al", 0.921, 0.2565, 0.2721], ["O", 0.3341, 0.9717, 0.6389], ["O", 0.6096, 0.2985, 0.4717], ["Al", 0.2365, 0.8603, 0.3231], ["O", 0.0761, 0.5445, 0.5659], ["N", 0.8704, 0.6309, 0.6335], ["Nd", 0.8607, 0.9254, 0.8424], ["N", 0.4882, 0.3411, 0.735], ["O", 0.6922, 0.5912, 0.8103], ["O", 0.4985, 0.7644, 0.738], ["O", 0.9647, 0.9402, 0.5026], ["O", 0.5734, 0.198, 0.9317], ["O", 0.41, 0.2016, 0.3697], ["Al", 0.9285, 0.2706, 0.5223], ["O", 0.3, 0.5547, 0.7147], ["O", 0.0517, 0.5836, 0.1108], ["O", 0.5865, 0.0958, 0.2214], ["O", 0.6174, 0.4162, 0.9541], ["O", 0.6725, 0.7381, 0.3258], ["Nd", 0.4228, 0.3524, 0.5006], ["Nd", 0.659, 0.276, 0.6617], ["Nd", 0.2739, 0.5416, 0.9027], ["Nd", 0.1956, 0.2384, 0.3696], ["N", 0.9664, 0.0325, 0.723], ["O", 0.6579, 0.4971, 0.5957], ["Al", 0.1319, 0.0462, 0.9437], ["Nd", 0.5782, 0.9379, 0.6694], ["O", 0.7434, 0.1305, 0.7699], ["Al", 0.9343, 0.5459, 0.5169], ["O", 0.6812, 0.4856, 0.2106], ["Al", 0.738, 0.4737, 0.8928], ["O", 0.9097, 0.3804, 0.1915], ["O", 0.2267, 0.9981, 0.0532], ["O", 0.7762, 0.2579, 0.3151], ["Al", 0.9567, 0.1281, 0.0467], ["Nd", 0.1263, 0.967, 0.6242], ["O", 0.6862, 0.9828, 0.9486], ["Nd", 0.8402, 0.6056, 0.1857], ["N", 0.3683, 0.6118, 0.2209], ["Nd", 0.246, 0.6519, 0.549], ["O", 0.0215, 0.2752, 0.6347], ["O", 0.5269, 0.1154, 0.6072], ["O", 0.2013, 0.0127, 0.8187], ["O", 0.4501, 0.6392, 0.9638], ["Nd", 0.3468, 0.762, 0.0978], ["O", 0.8997, 0.8196, 0.1848], ["O", 0.8693, 0.4053, 0.5241], ["O", 0.2436, 0.4296, 0.4324], ["Nd", 0.1705, 0.3875, 0.6447], ["Nd", 0.0227, 0.6485, 0.7571], ["Al", 0.4762, 0.1941, 0.2397], ["N", 0.2761, 0.2273, 0.5718], ["N", 0.1924, 0.0173, 0.3266], ["O", 0.8351, 0.1538, 0.5427], ["Nd", 0.7198, 0.3075, 0.1195], ["O", 0.545, 0.903, 0.4772], ["O", 0.5228, 0.8514, 0.0693], ["Nd", 0.5043, 0.5654, 0.6976]]}, "structure_after_r2scan": {"lattice_angstrom": [[12.107, -0.193, -0.306], [-0.193, 11.13, -0.068], [-0.306, -0.068, 11.989]], "sites_fractional": [["O", 0.781, 0.9497, 0.3554], ["Al", 0.5111, 0.3367, 0.874], ["Nd", 0.3803, 0.1513, 0.739], ["Al", 0.8721, 0.0072, 0.6033], ["O", 0.2163, 0.7278, 0.9464], ["O", 0.9984, 0.2446, 0.4063], ["Nd", 0.9741, 0.9614, 0.3093], ["Al", 0.2613, 0.0304, 0.1963], ["Al", 0.7047, 0.1161, 0.8944], ["Nd", 0.2466, 0.2491, 0.0234], ["O", 0.1036, 0.4588, 0.8469], ["N", 0.8188, 0.1759, 0.9813], ["Nd", 0.597, 0.7686, 0.9278], ["Nd", 0.0051, 0.4166, 0.0201], ["O", 0.3546, 0.1469, 0.1529], ["O", 0.9575, 0.724, 0.8979], ["O", 0.4352, 0.9907, 0.8649], ["O", 0.182, 0.7643, 0.2152], ["Nd", 0.5442, 0.54, 0.1254], ["O", 0.8227, 0.471, 0.0122], ["Nd", 0.0554, 0.7837, 0.0578], ["Al", 0.7749, 0.5675, 0.6982], ["O", 0.765, 0.9004, 0.6338], ["O", 0.2112, 0.4325, 0.0816], ["N", 0.3019, 0.7945, 0.4444], ["Nd", 0.3832, 0.0151, 0.4731], ["O", 0.6929, 0.6834, 0.0776], ["Nd", 0.491, 0.0601, 0.0344], ["O", 0.3588, 0.9218, 0.2431], ["Nd", 0.7021, 0.8458, 0.2005], ["N", 0.0607, 0.1927, 0.9613], ["O", 0.7849, 0.4272, 0.7781], ["Nd", 0.7237, 0.4591, 0.4033], ["N", 0.3584, 0.3157, 0.8919], ["Nd", 0.2125, 0.5532, 0.2391], ["N", 0.9532, 0.1181, 0.1965], ["O", 0.5092, 0.3376, 0.1573], ["Nd", 0.3184, 0.8357, 0.794], ["O", 0.1622, 0.7819, 0.6723], ["Nd", 0.8052, 0.7676, 0.4774], ["N", 0.8868, 0.5974, 0.3994], ["Nd", 0.9242, 0.2065, 0.802], ["Nd", 0.6728, 0.1089, 0.3983], ["O", 0.981, 0.9673, 0.9796], ["Nd", 0.4774, 0.7215, 0.3946], ["O", 0.4323, 0.5712, 0.5215], ["Al", 0.921, 0.2505, 0.2753], ["O", 0.3274, 0.9698, 0.6452], ["O", 0.6075, 0.306, 0.4663], ["Al", 0.2414, 0.8576, 0.3217], ["O", 0.0795, 0.518, 0.5847], ["N", 0.8918, 0.6471, 0.6451], ["Nd", 0.8576, 0.8746, 0.8283], ["N", 0.507, 0.3588, 0.7186], ["O", 0.7045, 0.6312, 0.8176], ["O", 0.5023, 0.7799, 0.7438], ["O", 0.9611, 0.936, 0.5099], ["O", 0.5844, 0.2, 0.9261], ["O", 0.3988, 0.2103, 0.3639], ["Al", 0.9272, 0.2614, 0.5285], ["O", 0.3011, 0.5689, 0.7255], ["O", 0.0394, 0.5886, 0.1217], ["O", 0.5804, 0.1213, 0.2222], ["O", 0.6007, 0.4456, 0.945], ["O", 0.663, 0.7088, 0.3358], ["Nd", 0.4272, 0.351, 0.5092], ["Nd", 0.6727, 0.2947, 0.6506], ["Nd", 0.2872, 0.5297, 0.9173], ["Nd", 0.1896, 0.2353, 0.3969], ["N", 0.9577, 0.0166, 0.7348], ["O", 0.6685, 0.545, 0.5921], ["Al", 0.1106, 0.0358, 0.937], ["Nd", 0.5898, 0.9523, 0.674], ["O", 0.7301, 0.1346, 0.754], ["Al", 0.94, 0.5414, 0.5345], ["O", 0.7017, 0.4759, 0.2174], ["Al", 0.7319, 0.4973, 0.901], ["O", 0.9291, 0.3766, 0.1914], ["O", 0.1999, 0.9964, 0.0605], ["O", 0.7801, 0.2571, 0.3134], ["Al", 0.944, 0.1136, 0.0465], ["Nd", 0.123, 0.9788, 0.6358], ["O", 0.685, 0.9548, 0.8936], ["Nd", 0.8619, 0.5943, 0.1927], ["N", 0.3978, 0.6305, 0.2202], ["Nd", 0.2441, 0.6314, 0.5423], ["O", 0.0223, 0.2542, 0.643], ["O", 0.5177, 0.126, 0.6055], ["O", 0.1935, 0.0128, 0.8235], ["O", 0.4442, 0.6509, 0.9663], ["Nd", 0.3557, 0.7784, 0.0984], ["O", 0.9002, 0.8101, 0.1871], ["O", 0.8604, 0.3971, 0.5423], ["O", 0.244, 0.4421, 0.402], ["Nd", 0.1721, 0.3711, 0.6838], ["Nd", 0.0537, 0.6443, 0.763], ["Al", 0.4666, 0.2188, 0.238], ["N", 0.269, 0.2228, 0.5749], ["N", 0.1868, 0.017, 0.3294], ["O", 0.8241, 0.1454, 0.5456], ["Nd", 0.7206, 0.2994, 0.1205], ["O", 0.5475, 0.9157, 0.4762], ["O", 0.5368, 0.8748, 0.0844], ["Nd", 0.5102, 0.5754, 0.6988]]}, "run_times": ["r²SCAN and HSE06 on the channel's crystal in our DFT code (8 atoms): 296 s on 16 vCPUs (Intel Xeon).", "melt, quench and vibrations of the glass with PET-MAD, 6 runs (104 atoms): 889 to 1,628 s each on 4 vCPUs (Intel Xeon).", "r²SCAN relaxation of the glass in our DFT code, 6 runs (104 atoms): 188 to 490 s each on 16 vCPUs (AMD EPYC).", "levels of the glass in our DFT code, once with HSE06 and twice with dielectric-dependent PBE0, 6 runs (104 atoms): 251 to 477 s each on 16 vCPUs (AMD EPYC).", "melt and quench of the insulator on the channel with PET-MAD, 10 runs (264 atoms): 1,283 to 1,765 s each on 16 vCPUs (AMD EPYC).", "r²SCAN relaxation of the stack in our DFT code, 10 runs (264 atoms): 580 to 1,126 s each on 16 vCPUs (AMD EPYC, Intel Xeon)."]}